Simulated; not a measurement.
{"formula": "Mg3Fe3(AsO4)4", "space_group": "P2_1/c", "property": "Bader charges", "method": {"name": "r²SCAN+U (U = 2.5 eV on Fe), with Bader's analysis of the density", "program": "our DFT code", "known_error": "In our tests on over 100 crystals, our DFT code's and VASP's mean charges of an element differed by 0.01 e in the median, and by about 0.3 e at most, in perchlorates, where our DFT code's match a calculation with all the electrons."}, "notes": ["Sites are numbered by element in the order of the structure's list, and are given only where an element's atoms differ by 0.05 e or more.", "A Bader charge is not an oxidation state: in a salt it's usually smaller, and in an alloy it also counts how the atoms share the space.", "Our own script averages the atoms' charges, and gives any maximum of the density on a bond between two like atoms of a non-metal or metalloid to those atoms.", "The remaining notes are on the crystal's structure and ground state.", "In our tests on oxides, the gap in r²SCAN with a U missed measured ones by 0.5 eV on average, and was about as often too wide as too narrow.", "r²SCAN+U can choose the wrong magnetic order, or give one to a crystal that really has none."], "structure": {"cell": {"a": 8.408, "b": 5.136, "c": 16.057, "beta": 110.95}, "sites": [["Mg", "2a", 0, 0, 0], ["Mg", "4e", 0.3179, 0.0562, 0.2895], ["Fe", "2d", 0.5, 0, 0.5], ["Fe", "4e", 0.1994, 0.5189, 0.3747], ["As", "4e", 0.0395, 0.0123, 0.6486], ["As", "4e", 0.4154, 0.508, 0.6049], ["O", "4e", 0.0127, 0.6901, 0.6251], ["O", "4e", 0.0859, 0.1829, 0.5734], ["O", "4e", 0.1519, 0.6049, 0.8424], ["O", "4e", 0.1908, 0.092, 0.7487], ["O", "4e", 0.2479, 0.5708, 0.5122], ["O", "4e", 0.3947, 0.5918, 0.6995], ["O", "4e", 0.427, 0.2154, 0.9048], ["O", "4e", 0.4927, 0.7121, 0.893]], "relaxed_in": "r²SCAN+U (U = 2.5 eV on Fe)", "starting_structure": "a calculated one from the Materials Project"}, "values": {"mean_charges_e": {"Mg": 1.78, "Fe": 1.49, "As": 2.84, "O": -1.32}, "charges_of_unlike_sites_e": {"O1": -1.31, "O2": -1.29, "O3": -1.36, "O4": -1.34, "O5": -1.31, "O6": -1.31, "O7": -1.36, "O8": -1.31}, "mean_basin_volumes_Å3": {"Mg": 5.1, "Fe": 11.1, "As": 7.7, "O": 15.3}}, "ground_state": {"method": "r²SCAN+U", "program": "our DFT code", "energy_above_hull_meV_per_atom": 51, "magnetic_order": "antiferromagnetic"}, "run_times": {"this_property": ["Our DFT code, r²SCAN+U single point with Bader charges (104 atoms, 36 k-points, spin-polarised): 10 min on 32 vCPUs (AMD EPYC)."]}}